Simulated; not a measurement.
{"formula": "Cs2Au2SnS4", "space_group": "Fddd", "property": "Seebeck coefficient against doping and temperature", "of": {"carriers": "electrons"}, "method": {"name": "Boltzmann equation at a constant relaxation time, on r²SCAN's bands with spin–orbit coupling and without rVV10", "program": "The DFT code and BoltzTraP2 26.3.1", "known_error": "In our only tests with gaps over 1 eV in r²SCAN, on three oxides and TiCoSb, whose gaps reach 2.2 eV, it fell short of all 14 measured coefficients, typically by a third. Our checks add no k-points between the lines that a note describes, so a value can occasionally be off by several times what they show, above all where many bands cross near an edge, as in a supercell."}, "notes": ["Each mass is that of one parabolic band with as many electrons and the same conductivity or Seebeck coefficient.", "The values without an axis are for grains of all orientations side by side.", "While one sign of carrier conducts, the coefficient depends on how the relaxation time changes with energy, and not on its length. The second set of values has scattering in proportion to the density of states, which in doped crystals missed measurements by more, nearly always falling short, and sometimes had the wrong sign.", "Doping only moves the Fermi level in the static crystal's bands, which is crude at 10²¹ per cm³. Phonon drag and polarons are left out, and whether the crystal can be so doped or so heated isn't calculated.", "The remaining notes are on the crystal's structure and ground state.", "The gap in r²SCAN+rVV10 is typically 20 to 30% too narrow, by our tests.", "With spin–orbit coupling a gap in r²SCAN+rVV10 is usually too narrow, so it needn't be nearer the real one than the gap without."], "values": {"net_doping_per_cm3": [1e+18, 1e+19, 1e+20, 1e+21], "seebeck_coefficient_microvolt_per_K": {"300 K": [-386, -197, -63, -40], "600 K": [-487, -293, -135, -57], "900 K": [-566, -371, -196, -74]}, "seebeck_coefficient_with_scattering_by_density_of_states_microvolt_per_K": {"300 K": [-336, -151, -26, 32], "600 K": [-422, -228, -58, 49], "900 K": [-482, -286, -102, 34]}, "seebeck_coefficient_by_axis_microvolt_per_K": {"a": {"300 K": [-384, -195, -61, -46], "600 K": [-486, -293, -138, -64], "900 K": [-570, -374, -202, -79]}, "b": {"300 K": [-387, -198, -64, -31], "600 K": [-486, -292, -129, -47], "900 K": [-560, -364, -186, -66]}, "c": {"300 K": [-386, -197, -64, -41], "600 K": [-489, -295, -137, -59], "900 K": [-569, -374, -199, -75]}}, "conductivity_over_relaxation_time_1e18_per_ohm_m_s": {"300 K": [0.062, 0.61, 5.2, 24], "600 K": [0.054, 0.53, 4.5, 21], "900 K": [0.041, 0.41, 3.5, 18]}, "conductivity_over_relaxation_time_by_axis_1e18_per_ohm_m_s": {"a": {"300 K": [0.05, 0.49, 4.0, 21], "600 K": [0.043, 0.42, 3.5, 18], "900 K": [0.033, 0.32, 2.8, 15]}, "b": {"300 K": [0.059, 0.58, 5.1, 19], "600 K": [0.052, 0.51, 4.3, 17], "900 K": [0.039, 0.38, 3.2, 15]}, "c": {"300 K": [0.078, 0.77, 6.6, 33], "600 K": [0.068, 0.67, 5.7, 28], "900 K": [0.052, 0.52, 4.5, 24]}}, "fermi_level_above_the_conduction_band_bottom_eV": {"300 K": [-0.05, 0.02, 0.16, 0.38], "600 K": [-0.16, -0.04, 0.13, 0.36], "900 K": [-0.31, -0.13, 0.07, 0.33]}, "conductivity_mass_in_electron_masses": {"300 K": [0.45, 0.46, 0.54, 1.2], "600 K": [0.52, 0.53, 0.63, 1.3], "900 K": [0.68, 0.69, 0.8, 1.6]}, "seebeck_mass_in_electron_masses": {"300 K": [0.43, 0.43, 0.46, 1.3], "600 K": [0.48, 0.48, 0.57, 0.97], "900 K": [0.59, 0.59, 0.67, 0.85]}, "highest_power_factor_over_relaxation_time_1e10_W_per_m_K2_s": {"300 K": 5.1, "600 K": 10, "900 K": 15}, "doping_at_that_power_factor_per_cm3": {"300 K": 6e+20, "600 K": 4e+20, "900 K": 3e+20}, "seebeck_coefficient_at_that_power_factor_microvolt_per_K": {"300 K": -53, "600 K": -88, "900 K": -136}, "with_a_coefficient_of_at_least_100_microvolt_per_K": {"highest_power_factor_over_relaxation_time_1e10_W_per_m_K2_s": {"300 K": 2.6, "600 K": 9.5}, "doping_at_that_power_factor_per_cm3": {"300 K": 3e+19, "600 K": 3e+20}, "seebeck_coefficient_at_that_power_factor_microvolt_per_K": {"300 K": -132, "600 K": -100}}, "gap_of_these_bands_eV": 2.2}, "structure": {"origin_choice": 2, "cell": {"a": 6.146, "b": 14.191, "c": 24.404}, "sites": [["Cs", "16g", 0.125, 0.125, 0.3075], ["Au", "16g", 0.125, 0.125, 0.5605], ["Sn", "8a", 0.125, 0.125, 0.125], ["S", "32h", 0.0851, 0.2719, 0.4344]], "relaxed_in": "r²SCAN+rVV10", "starting_structure": "a measured one from the Crystallography Open Database"}, "ground_state": {"method": "r²SCAN+rVV10", "program": "dft", "energy_above_hull_meV_per_atom": 0, "magnetic_order": "none"}, "notes_on_the_results": {"notes": ["The bands have a gap of 2.20 eV, against a gap of 2.35 eV without spin–orbit coupling.", "The sums count the calculated bands' states within 1.2 eV of the band edges, with BoltzTraP2's limit on the Fermi function's argument (fd._FD_XMAX) set to 60. For the second set, our script finds the mean squared velocity at each energy in bins of 0.005 meV, on up to eight randomly shifted k-meshes.", "BoltzTraP2 interpolated the bands from 518 k-points that symmetry leaves distinct, and misses further points near the edges by about 1 meV. The crystal's lattice planes lie up to 12.2 Å apart, so each k-point near a band edge was put on a line of 16 across the zone, at right angles to those planes. As a check, the sums were repeated with lines of half as many, and with a Fourier series that is smoother from one line to the next, each time with other random shifts. That changes the given tables of Seebeck coefficients and conductivities by 1% or less, with a coefficient's size taken as at least 86 μV/K and at most 500.", "The highest power factor is sought among the dopings of 10¹⁷ to 10²¹ per cm³ that give the coefficient the carriers' own sign, and leave the Fermi level within 0.5 eV of the gap. At 300 and 600 K its coefficient is under 100 μV/K in size, so the carriers' own conduction of heat would leave a poor thermoelectric."]}, "run_times": {"this_property": ["r²SCAN single point, 2 runs (18 atoms): 16 s (20 k-points) and 30 s (80 k-points) on 4 vCPUs (AMD EPYC).", "r²SCAN single point with band energies, 2 runs (18 atoms, 20 k-points): 12 s (bands at 27 k-points) and 20 s (bands at 45 k-points) on 16 vCPUs (AMD EPYC).", "r²SCAN single point with band energies (18 atoms, 20 k-points, bands at 15 k-points): 16 s on 4 vCPUs (AMD EPYC).", "r²SCAN+SOC single point with band energies, 3 runs (18 atoms, 20 k-points): from 19 s (bands at 25 k-points) to 83 s (bands at 113 k-points) on 16 vCPUs (AMD EPYC), summing to 2.1 min.", "r²SCAN+SOC single point with band energies, 2 runs (18 atoms, 20 k-points): 2.0 min (bands at 197 k-points) and 5.9 min (bands at 198 k-points) on 16 vCPUs (Intel Xeon).", "BoltzTraP2, band interpolation and Boltzmann transport, 3 runs (18 atoms, 16 bands): from 28 s (282 irreducible k-points) to 32 s (518 irreducible k-points) on 4 vCPUs (Intel Xeon), summing to 90 s.", "Together these used 3.0 vCPU-hours."]}}